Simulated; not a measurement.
{"material": "Sn(100) on LaGaO₃(120) (orthorhombic perovskite structure)", "family": "metal films on oxides and halides", "design": {"metal": "Sn(100)", "substrate": "LaGaO3(120)"}, "interface": "Sn(100) on LaGaO₃(120) (orthorhombic perovskite structure)", "metal_structure": "β-tin", "model": "A clean film on a clean face, at 0 K. It is strained to a common cell with at least six of its atoms to a layer, and never to a smaller one or a multiple of that, even where the two lattices match, so it usually meets the face at many different sites. The work of adhesion is the work to part them, or twice the metal's surface energy if that is less. The contact angle follows from it by the Young–Dupré equation.", "method": "r²SCAN+rVV10 with PAW at 450 eV, in the DFT code. The learned potential PET-MAD searched for the face's reconstruction and the film's placing, and DFT relaxed the lowest that it found, with the ceramic's lower half held and the film's outer layers rigid. There is no dipole correction. Each material's crystal and surface energy, and an insulator's band edges, were calculated once beforehand, and aren't among this design's timed runs.", "check_against_measurements": {"summary": "The work of adhesion was compared with published wetting, mostly read at second hand (Harding 1970, Ogino 1973, Li 1992, Gladkikh 2015, and others). Nearly all is of liquid drops, whose works were divided by 0.78, the median ratio of the liquids' measured tensions to the calculated surface energies. On 46 pairs, changes were 0.73 J/m² off, against 0.84 for predicting none, but changes of substrate alone were no better than predicting none, and Fe, Co and Ni on silica came out about 1 J/m² too low. So the least change is supported only for a change of metal. A single contact angle, fitted to all pairs, does better, at 0.60. Pairs that reacted in the laboratory were left out, though some are allowed here, such as Ti on MgO. The angle was not scored, and the height and the barrier are unchecked. Three pairs that were found later, on Y₂O₃ and BaTiO₃, were missed by 0.4 to 0.6 J/m², and leave those figures nearly as they are. Only 16 of the listed crystals were compared, so the rest are unchecked, as are films of Sb, Bi and compounds.", "properties": {"work of adhesion": {"bar": "missed, with an error in a change of 0.73 J/m² where at most 0.45 was allowed, and 73% of signs right where 80% were needed", "least_change_taken_as_resolved": "0.8 J/m²"}}, "failed": {"a work of adhesion's change between two substrates": "an error in a change of 0.68 J/m², against a bar of 0.45 and 0.60 for predicting no change"}}, "work_of_adhesion_J_per_m2": 0.66, "work_to_part_J_per_m2": 0.66, "work_to_part_before_sides_relax_J_per_m2": 0.8, "work_to_part_by_PET_MAD_J_per_m2": 0.44, "given_back_as_sides_relax_J_per_m2": {"film": 0.04, "ceramic": 0.1}, "contact_angle_degrees": 84, "metal_surface_energy_J_per_m2": 0.59, "ceramic_surface_energy_mean_of_both_faces_J_per_m2": 1.56, "first_layer_above_highest_ceramic_atom_angstrom": 2.11, "first_layer_to_nearest_ceramic_atom": {"Sn–O": {"least_angstrom": 2.19, "mean_angstrom": 3.29, "film_atoms": 8, "film_atoms_near_the_least": 2, "near_means_within_angstrom": 0.35}, "Sn–La": {"least_angstrom": 3.43, "mean_angstrom": 4.13, "film_atoms": 8, "film_atoms_near_the_least": 2, "near_means_within_angstrom": 0.35}, "Sn–Ga": {"least_angstrom": 3.54, "mean_angstrom": 4.1, "film_atoms": 8, "film_atoms_near_the_least": 4, "near_means_within_angstrom": 0.35}}, "in_the_top_angstrom_of_a_cell_of_the_bare_face": "2 O and 1 La", "area_angstrom2": 74.0, "film_principal_strains": [0.064, -0.0613], "angle_as_laid_between_film_shortest_in_plane_bond_and_face_shortest_repeat_degrees": 17.0, "k_mesh": [5, 2, 1], "electron_barrier_with_HSE06_edges_eV": 1.6, "ceramic_HSE06_gap_on_its_mesh_eV": 5.53, "barrier_range_over_the_middle_atoms_eV": 0.44, "barrier_definition": "The bulk's HSE06 conduction edge, lined up on the electrostatic potential at the slab's middle atoms, less the slab's r²SCAN+rVV10 Fermi level. The range is the span of those atoms' line-ups. That span is between single sites of a thin, relaxed slab, and isn't the mean's error. In 173 test designs the innermost atoms alone moved the mean by at most about 0.25 eV.", "bulk_HSE06_and_r2SCAN_edges_seconds_on_16_CPUs": 175, "crystals": ["LaGaO₃ is indexed in Pnma, with a = 5.481 Å, b = 7.755 Å, c = 5.508 Å, as DFT relaxed it. It started from the Crystallography Open Database's entry 1526869, which PET-MAD relaxed first."], "structure_relaxed_by_PET_MAD": {"cell_angstrom": [[0.0, 5.508, 0.0], [-13.428, 0.0, 0.0], [0.0, 0.0, 31.985]], "elements": ["O", "O", "La", "O", "Ga", "Ga", "O", "La", "O", "O", "O", "O", "La", "O", "Ga", "Ga", "O", "La", "O", "O", "O", "O", "La", "O", "Ga", "Ga", "O", "La", "O", "O", "O", "O", "La", "O", "Ga", "Ga", "O", "La", "O", "O", "O", "O", "La", "O", "Ga", "Ga", "O", "La", "O", "O", "O", "O", "La", "O", "Ga", "Ga", "O", "La", "O", "O", "Sn", "Sn", "Sn", "Sn", "Sn", "Sn", "Sn", "Sn", "Sn", "Sn", "Sn", "Sn", "Sn", "Sn", "Sn", "Sn", "Sn", "Sn", "Sn", "Sn", "Sn", "Sn", "Sn", "Sn", "Sn", "Sn", "Sn", "Sn", "Sn", "Sn", "Sn", "Sn"], "positions_angstrom": [[-12.5, 0.548, 5.5], [-5.732, 4.667, 5.714], [-1.047, 5.444, 6.384], [-7.574, 2.326, 6.558], [-11.152, 5.506, 6.522], [-4.421, 0.019, 6.577], [-0.87, 3.146, 6.55], [-7.69, 0.042, 6.486], [-3.196, 1.364, 6.61], [-9.814, 4.277, 6.776], [-10.318, 1.453, 7.332], [-3.433, 4.195, 7.437], [-12.398, 2.671, 7.899], [-5.589, 0.497, 8.012], [-2.248, 2.703, 7.809], [-8.956, 2.759, 7.796], [-12.283, 5.054, 8.016], [-5.59, 2.873, 7.903], [-1.051, 1.226, 8.467], [-7.623, 4.105, 8.588], [-8.114, 1.268, 8.983], [-1.228, 4.042, 9.093], [-10.095, 0.018, 9.54], [-3.394, 2.343, 9.405], [-6.724, 0.02, 9.611], [-0.018, 5.489, 9.59], [-10.064, 3.145, 9.445], [-3.258, 5.47, 9.649], [-12.252, 1.498, 10.022], [-5.337, 4.251, 10.165], [-5.864, 1.494, 10.58], [-12.39, 4.22, 10.648], [-7.969, 2.707, 11.005], [-1.1, 0.37, 11.221], [-11.178, 2.754, 11.061], [-4.456, 2.756, 11.052], [-7.783, 5.109, 11.258], [-1.116, 2.778, 11.108], [-9.965, 1.313, 11.604], [-3.094, 4.016, 11.717], [-3.558, 1.328, 12.02], [-10.143, 3.997, 12.154], [-5.59, 0.066, 12.635], [-12.31, 2.387, 12.738], [-2.25, 0.042, 12.869], [-8.948, 5.437, 12.864], [-5.55, 3.15, 12.766], [-12.24, 5.47, 12.686], [-7.715, 1.409, 13.315], [-0.864, 4.254, 13.434], [-1.429, 1.561, 13.774], [-8.054, 4.113, 13.977], [-3.468, 2.894, 14.233], [-10.368, 0.342, 14.101], [-6.816, 2.807, 14.155], [-0.105, 2.737, 14.188], [-3.671, 5.169, 14.098], [-10.117, 2.627, 14.268], [-5.534, 2.405, 15.368], [-12.214, 2.894, 15.408], [-15.618, 8.126, 17.507], [-19.042, 8.014, 17.5], [-22.331, 8.095, 17.536], [-25.748, 8.209, 17.536], [-17.176, 5.339, 17.61], [-20.541, 5.286, 17.662], [-23.885, 5.389, 17.619], [-27.245, 5.435, 17.654], [-14.047, 5.392, 20.576], [-17.401, 5.361, 20.556], [-20.759, 5.363, 20.586], [-24.115, 5.39, 20.562], [-15.375, 8.141, 20.474], [-18.707, 8.112, 20.694], [-22.082, 8.117, 20.492], [-25.418, 8.142, 20.702], [-16.001, 8.128, 23.551], [-19.358, 8.128, 23.551], [-22.715, 8.128, 23.551], [-26.072, 8.128, 23.551], [-16.841, 5.375, 23.551], [-20.198, 5.375, 23.551], [-23.555, 5.375, 23.551], [-26.912, 5.375, 23.551], [-14.323, 5.375, 26.485], [-17.68, 5.375, 26.485], [-21.037, 5.375, 26.485], [-24.394, 5.375, 26.485], [-15.162, 8.129, 26.485], [-18.519, 8.129, 26.485], [-21.876, 8.129, 26.485], [-25.233, 8.129, 26.485]]}, "structure_relaxed_by_DFT": {"cell_angstrom": [[0.0, 5.508, 0.0], [-13.428, 0.0, 0.0], [0.0, 0.0, 31.985]], "elements": ["O", "O", "La", "O", "Ga", "Ga", "O", "La", "O", "O", "O", "O", "La", "O", "Ga", "Ga", "O", "La", "O", "O", "O", "O", "La", "O", "Ga", "Ga", "O", "La", "O", "O", "O", "O", "La", "O", "Ga", "Ga", "O", "La", "O", "O", "O", "O", "La", "O", "Ga", "Ga", "O", "La", "O", "O", "O", "O", "La", "O", "Ga", "Ga", "O", "La", "O", "O", "Sn", "Sn", "Sn", "Sn", "Sn", "Sn", "Sn", "Sn", "Sn", "Sn", "Sn", "Sn", "Sn", "Sn", "Sn", "Sn", "Sn", "Sn", "Sn", "Sn", "Sn", "Sn", "Sn", "Sn", "Sn", "Sn", "Sn", "Sn", "Sn", "Sn", "Sn", "Sn"], "positions_angstrom": [[-12.5, 0.548, 5.5], [-5.732, 4.667, 5.714], [-1.047, 5.444, 6.384], [-7.574, 2.326, 6.558], [-11.152, 5.506, 6.522], [-4.421, 0.019, 6.577], [-0.87, 3.146, 6.55], [-7.69, 0.042, 6.486], [-3.196, 1.364, 6.61], [-9.814, 4.277, 6.776], [-10.318, 1.453, 7.332], [-3.433, 4.195, 7.437], [-12.398, 2.671, 7.899], [-5.589, 0.497, 8.012], [-2.248, 2.703, 7.809], [-8.956, 2.759, 7.796], [-12.283, 5.054, 8.016], [-5.59, 2.873, 7.903], [-1.051, 1.226, 8.467], [-7.623, 4.105, 8.588], [-8.114, 1.268, 8.983], [-1.228, 4.042, 9.093], [-10.095, 0.018, 9.54], [-3.394, 2.343, 9.405], [-6.724, 0.02, 9.611], [-0.018, 5.489, 9.59], [-10.064, 3.145, 9.445], [-3.258, 5.47, 9.649], [-12.252, 1.498, 10.022], [-5.337, 4.251, 10.165], [-5.875, 1.497, 10.571], [-12.385, 4.232, 10.646], [-7.955, 2.723, 11.021], [-1.119, 0.371, 11.192], [-11.183, 2.754, 11.065], [-4.467, 2.758, 11.057], [-7.8, 5.115, 11.231], [-1.106, 2.768, 11.126], [-9.969, 1.306, 11.576], [-3.083, 4.01, 11.698], [-3.583, 1.312, 12.001], [-10.14, 3.995, 12.141], [-5.624, 0.081, 12.683], [-12.329, 2.384, 12.708], [-2.268, 0.031, 12.84], [-8.969, 5.455, 12.83], [-5.575, 3.177, 12.73], [-12.256, 5.474, 12.706], [-7.748, 1.433, 13.278], [-0.872, 4.26, 13.41], [-1.431, 1.572, 13.696], [-8.023, 4.146, 13.925], [-3.478, 2.876, 14.218], [-10.381, 0.351, 14.069], [-6.83, 2.81, 14.141], [-0.124, 2.747, 14.186], [-3.684, 5.163, 14.072], [-10.12, 2.648, 14.261], [-5.534, 2.276, 15.271], [-12.206, 2.923, 15.355], [-15.538, 8.135, 17.384], [-19.076, 7.943, 17.456], [-22.257, 8.055, 17.439], [-25.796, 8.236, 17.526], [-17.088, 5.365, 17.423], [-20.412, 5.227, 17.526], [-23.812, 5.354, 17.424], [-27.118, 5.463, 17.522], [-14.098, 5.406, 20.44], [-17.286, 5.375, 20.362], [-20.806, 5.336, 20.445], [-23.991, 5.357, 20.358], [-15.393, 8.156, 20.318], [-18.522, 8.127, 20.57], [-22.081, 8.092, 20.354], [-25.203, 8.112, 20.596], [-15.988, 8.122, 23.381], [-19.345, 8.122, 23.381], [-22.702, 8.122, 23.381], [-26.059, 8.122, 23.381], [-16.828, 5.368, 23.381], [-20.185, 5.368, 23.381], [-23.542, 5.368, 23.381], [-26.899, 5.368, 23.381], [-14.31, 5.368, 26.315], [-17.667, 5.368, 26.315], [-21.024, 5.368, 26.315], [-24.381, 5.368, 26.315], [-15.149, 8.122, 26.315], [-18.506, 8.122, 26.315], [-21.863, 8.122, 26.315], [-25.22, 8.122, 26.315]]}, "notes_on_the_results": {"warnings": ["The ceramic's top, from which the height is taken, is at its highest O, and 0.23 Å above the bare face's. Of the atoms in its outer 1 Å, 2 of 2 O have risen by 0.23 to 0.34 Å. The rest have kept their heights within 0.1 Å."]}, "run_times": ["search of a film's placings with PET-MAD (92 atoms): 50 s on 16 vCPUs (AMD EPYC).", "r²SCAN+rVV10 relaxation of a slab, 5 runs (32 to 92 atoms): 34 to 240 s each on 16 vCPUs (AMD EPYC, Intel Xeon).", "r²SCAN+rVV10 levels of a slab (92 atoms): 74 s on 16 vCPUs (Intel Xeon)."]}